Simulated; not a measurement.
{"formula": "Ta2WCo9", "space_group": "P4/mmm", "property": "relaxed structure and formation energy", "method": {"name": "r²SCAN", "program": "dft", "known_error": "On magnetic metals in our tests, it missed measured formation enthalpies by 0.08 eV per atom and volumes by 2% on average. Its competing phases and elements may have used any of our builds. Put on one zero, their energies agreed within 0.13 meV per atom in nine of ten, but about one magnetic run in fifty ended in another state."}, "notes": ["A learned potential took the relaxation's first steps, and DFT finished it. No distortion of lower symmetry was looked for, except any that an order of spins or orbitals brings, so the crystal may be unstable against one.", "The values with spin–orbit coupling rest on a further run, with no atom moved and the spins started along c. All the others leave it out.", "The hull is built from a list of measured and predicted phases of these elements, in the same method. Most of those were relaxed by a learned potential and then loosely by DFT, which in a few left the potential's cell as it was.", "In our tests the cohesive energies of 22 transition metals missed by 0.4 eV per atom on average, and a compound carries its elements' errors in proportion.", "The states at the Fermi level are averaged over about 0.1 eV.", "A label such as Co1 counts that element's sites, in the structure's order.", "The formation energy is relative to bcc Ta, bcc W and ferromagnetic fcc Co (lower in r²SCAN than its usual form).", "Our list of phases has no other structure of this formula, so none was compared.", "r²SCAN puts the magnetic metals Cr, Fe and Co too low in energy beside many of their compounds, so one that has been made can seem unstable, most of all where that element is among its competing phases. In our tests, the formation energies of CoSb, Co₂P, Zr₂Co, HfCo₂, FeGe, FeSi and Cr₃Si lay about 0.1 to 0.2 eV per atom above measured ones, but those of Pt's alloys with Cr or Fe (CrPt₃, FePt, FePt₃ and Fe₃Pt) lay about as far below.", "r²SCAN can give a metal moments that are too large, or that the real one lacks, and can choose the wrong order."], "values": {"formation_energy_eV_per_atom": -0.011, "energy_above_hull_meV_per_atom": 59, "cohesive_energy_eV_per_atom": 5.55, "band_gap_eV": 0.0, "states_at_fermi_level_per_eV_per_atom": 0.47, "unenhanced_sommerfeld_coefficient_mJ_per_K2_per_mol_of_atoms": 1.11, "density_g_per_cm3": 12.77, "volume_Å3_per_atom": 11.66, "magnetic_order": "ferromagnetic", "kind_of_order_is_decided_in_this_method": true, "net_moment_μB_per_formula_unit": 4.47, "formation_energy_with_spin_orbit_eV_per_atom": -0.013, "band_gap_with_spin_orbit_eV": 0.0, "states_at_fermi_level_with_spin_orbit_per_eV_per_atom": 0.47, "dimensions_of_bonding": 3, "is_polar": false, "nearest_neighbours_Å": {"Co–Co": 2.51, "W–Co": 2.51, "Ta–Co": 2.55}, "neighbours": {"Ta": "12 Co (8 at 2.55 and 4 at 2.58 Å) [cuboctahedron]", "W": "12 Co (8 at 2.51 and 4 at 2.55 Å) [cuboctahedron]", "Co1": "8 Co at 2.51 Å and 4 W at 2.55 Å [cuboctahedron]", "Co2": "8 Co (4 at 2.55 and 4 at 2.57 Å) and 4 Ta at 2.55 Å [cuboctahedron]", "Co3": "4 Ta at 2.55 Å and 8 Co at 2.57 Å [cuboctahedron]", "Co4": "2 W at 2.51 Å, 8 Co (2 at 2.51, 4 at 2.55 and 2 at 2.57 Å) and 2 Ta at 2.58 Å [cuboctahedron]"}, "shortest_distances_of_other_pairs_Å": {"Ta–W": 3.59, "Ta–Ta": 3.6, "W–W": 3.6}, "lowest_mixture_of_other_formulas": [{"formula": "Co", "share_of_atoms": 0.6}, {"formula": "TaCo", "space_group": "Pm-3m", "share_of_atoms": 0.3, "formation_energy_eV_per_atom": -0.207, "structure_is_from": "the Materials Project"}, {"formula": "TaW5", "space_group": "Cmmm", "share_of_atoms": 0.1, "formation_energy_eV_per_atom": -0.076, "structure_is_from": "Alexandria"}], "energy_above_that_mixture_meV_per_atom": 59}, "structure": {"cell": {"a": 3.6, "c": 10.798}, "sites": [["Ta", "2g", 0, 0, 0.3324], ["W", "1a", 0, 0, 0], ["Co", "1c", 0.5, 0.5, 0], ["Co", "2e", 0, 0.5, 0.5], ["Co", "2h", 0.5, 0.5, 0.3307], ["Co", "4i", 0, 0.5, 0.1614]], "relaxed_in": "r²SCAN", "before_relaxation": {"source": "a calculated one from the Alexandria database", "space_group": "P4/mmm", "cell": {"a": 3.623, "c": 10.873}, "sites": [["Ta", "2g", 0, 0, 0.3334], ["W", "1a", 0, 0, 0], ["Co", "1c", 0.5, 0.5, 0], ["Co", "2e", 0, 0.5, 0.5], ["Co", "2h", 0.5, 0.5, 0.3311], ["Co", "4i", 0, 0.5, 0.1618]]}}, "notes_on_the_results": {"notes": ["The relaxed crystal is itself among the listed phases, one from Alexandria."]}, "run_times": {"relaxation_and_ground_state": ["The learned potential PET-OMat, first guess at the structure, which DFT may not use (12 atoms): 9 s on 4 vCPUs (AMD EPYC).", "r²SCAN single point, 12 runs (12 atoms): from 13 s (324 k-points, light settings) to 27 s (324 k-points, spin-polarised, light settings) on 4 vCPUs (AMD EPYC), summing to 4.5 min.", "r²SCAN single point, 6 runs (spin-polarised): from 14 s (12 atoms, 588 k-points) to 2.0 min (24 atoms, 200 k-points, light settings) on 16 vCPUs (AMD EPYC), summing to 5.1 min.", "r²SCAN relaxation, 3 runs (12 atoms, spin-polarised): from 17 s (256 k-points, 5 steps) to 26 s (588 k-points, 4 steps) on 16 vCPUs (AMD EPYC), summing to 61 s.", "r²SCAN single point, 8 runs (24 atoms, spin-polarised, light settings): from 2.4 min (192 k-points) to 31 min (200 k-points) on 16 vCPUs (AMD EPYC), summing to 77 min.", "r²SCAN single point with band energies (12 atoms, 588 k-points, bands at 170 k-points, spin-polarised): 26 s on 16 vCPUs (AMD EPYC).", "r²SCAN single point with density of states (12 atoms, 128 k-points, 1,024-point k-mesh for the density of states, spin-polarised): 13 s on 16 vCPUs (AMD EPYC).", "r²SCAN+SOC single point with density of states (12 atoms, 128 k-points, 1,024-point k-mesh for the density of states): 36 s on 16 vCPUs (AMD EPYC).", "Together these used 23 vCPU-hours."]}}